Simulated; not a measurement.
{"formula": "Ti3NbN4", "space_group": "Pm-3m", "property": "dilute substitutional solute", "of": {"solute": "O", "on_the_site_of": "N"}, "method": {"name": "r²SCAN supercell, relaxed in a fixed cell and corrected for its strain", "program": "dft", "known_error": "In pure non-magnetic metals, plain r²SCAN missed 22 measured heats of solution by 0.13 eV on average and up to 0.5, 32 changes of volume by 0.6 Å³ and up to 3.8, with transition metals' the worst, and 18 bindings with a vacancy by 0.07 eV and up to 0.2, and all three heats at saturation were 0.3 to 0.7 eV too high; no compound was checked."}, "notes": ["One atom of O took the place of one of N in a supercell of 72 atoms that repeats every 9.6 Å, and the atoms were relaxed in the fixed cell. Each of two unlike sites was calculated.", "An element's sites are numbered in the order in which the structure lists them."], "structure": {"cell": {"a": 4.285}, "sites": [["Ti", "3c", 0, 0.5, 0.5], ["Nb", "1a", 0, 0, 0], ["N", "1b", 0.5, 0.5, 0.5], ["N", "3d", 0.5, 0, 0]], "relaxed_in": "r²SCAN", "starting_structure": "an ordered model of a disordered alloy, made by putting other elements into a structure from the Materials Project or the Crystallography Open Database and relaxing it with the learned potential PET-OMat"}, "values": {"replaces": "N", "site": ["N", "1b", 0.5, 0.5, 0.5], "heat_of_solution_from_its_element_eV": -3.91, "chemical_potential_of_the_replaced_atom_for_that_heat_from_its_element_eV": -2.2, "heat_of_solution_at_saturation_eV": 0.25, "change_of_volume_Å3_per_solute_atom": 1.3, "strongest_binding_with_a_neighbouring_vacancy_that_is_not_rare_beside_it_at_that_chemical_potential_eV": 0.42, "that_vacancy_is_of": "Ti"}, "ground_state": {"method": "r²SCAN", "program": "dft", "energy_above_hull_meV_per_atom": 61, "magnetic_order": "none"}, "notes_on_the_results": {"notes": ["Its heat of solution on N1 is −3.91 eV, counted from O₂ molecules, so dissolving it gives off heat. By these energies the host lies above a mixture of other phases, and so can't grow in equilibrium. The conditions that those would set stand in for its growth, and of them the one that favours the solute most is taken, with a chemical potential, counted from the element at 0 K, of −2.20 eV for N, in equilibrium with solid NbN (structure by analogy) and solid Nb₂N from the Materials Project. The heat would be −3.70 eV on N2. At saturation the heat on N1 is 0.25 eV, with chemical potentials, counted from the elements at 0 K, of −4.16 eV for O and −2.20 eV for N, in equilibrium with solid TiN from the Materials Project, solid NbN (structure by analogy), solid Nb₂N from the Materials Project and solid Ti₄O₇ from the Materials Project. That heat depends on how stable solid NbN really is, for which only a predicted structure was used. The higher the heat at saturation, the less dissolves there. The other elements' sites weren't calculated, and may be cheaper. The host lies 61 meV per atom above its competing phases of other formulas, and is taken as level with them for the chemical potentials, which is a convention: setting them by the host and some of those phases could move a heat by many times that much.", "With the O on N1, relaxing moves the nearest atoms: 6 Ti by 0.12 Å outwards. The O stays on the site, and as nearest neighbours has 6 Ti at 2.26 Å. By the cell's stress and the host's bulk modulus, each atom of O would swell the crystal by 1.3 Å³, or 13% of a mean atom's volume. This state has no moments, and no run started with one on the solute.", "On N2 the O would change the volume by +1.3 Å³, and has 4 Ti at 2.25 Å and 2 Nb at 2.26 Å.", "Its binding energy with a vacancy of Ti at 2.14 Å is 0.42 eV, so they attract. There the O, which is on N1, moves 0.14 Å away from the empty site. With other neighbours it is 0.02 eV for N2 at 3.03 Å, −0.01 eV for Nb at 3.71 Å and −0.21 eV for N1 at 4.29 Å. Each is counted from the solute and the vacancy in cells of their own, with every cell corrected for its strain. A lone vacancy takes 0.33 eV on N2, 0.69 eV on Ti, 0.77 eV on N1 and 0.78 eV on Nb, in the growth for which the heat of solution is given. The vacancies' order may differ at other chemical potentials. No other form of a vacancy was sought, such as one in which another element's atom has moved in or two neighbours have bonded, and that can be much cheaper. A vacancy of Ti is rare on its own, as it takes over 0.3 eV more than the cheapest. But at its best place beside the O it's cheaper than any lone vacancy, and no other there is over 0.3 eV cheaper still, so its binding counts. Any other kind that takes over 0.3 eV more than the cheapest is rare, and its binding doesn't count.", "No site between the atoms was calculated. Each cell without a vacancy was relaxed again after the O had been pushed 0.3 Å off its place, so that no symmetry could hold it. That gained no more than 0.02 eV. The cells with a vacancy kept their starting symmetry. A lower form may still have been missed. Zero-point motion and the entropy of vibrations are left out."]}, "run_times": {"this_property": ["Choice of a supercell: 3 s on 16 vCPUs (Intel Xeon).", "r²SCAN single point, 20 runs: from 18 s (8 atoms, 1,944 k-points) to 19 min (71 atoms, 6×6×6 k-mesh) on 16 vCPUs, summing to 60 min.", "r²SCAN single point, 3 runs (71 atoms, 3×3×3 k-mesh, spin-polarised): 1.8 to 2.7 min each on 4 vCPUs (Intel Xeon), summing to 6.4 min.", "r²SCAN relaxation in a fixed cell, 16 runs (3×3×3 k-mesh): from 23 s (72 atoms, 7 steps) to 4.2 min (71 atoms, 6 steps) on 16 vCPUs, summing to 27 min.", "r²SCAN relaxation in a fixed cell, 6 runs (3×3×3 k-mesh): from 55 s (72 atoms, 4 steps) to 2.0 min (71 atoms, 7 steps) on 4 vCPUs (Intel Xeon), summing to 9.2 min.", "Together these used 24 vCPU-hours.", "Its runs, timed or not, include those on the perfect crystal, but not any shared ones behind its elements' energies and its competing phases."]}}